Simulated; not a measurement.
{"formula": "Sc8CoCu2", "space_group": "C2/m", "property": "orbital make-up of the electronic states", "method": {"name": "r²SCAN, with Löwdin's projections of the states", "program": "our DFT code", "known_error": "In our tests on 61 crystals, our DFT code and VASP agreed within 0.05 eV on a centre and 1 point on a share nine times in ten, but another choice of orbitals often changes a share by 10 to 60% of itself, and typically moves a centre by 0.1 eV, or by 0.3 for an early metal's d and 0.7 for a metal's p."}, "notes": ["Our DFT code projects the states on free atoms' orbitals, made orthogonal by Löwdin's method, and our own script averages over energy, so counts and shares are approximate.", "A shell's centre is the mean energy of the middle 80% of its filled states, over all its element's atoms, and its marks are the means around their 10% and 90% points. Its count includes its share of the bonds, so a formally empty shell has one too.", "Energies are from the Fermi level, and states are counted down to −12 eV, or −17 for Sc 3d. A shell may have gaps between its marks, so its centre is a mean and needn't be a level. Weight in a distant band can pull a mark far out, and the centre too.", "Densities of states are of both spins, and are converged to about 5%, except beside narrow peaks and in dips. Those at the Fermi level are averaged over about 0.1 eV, so beside a steep edge they take in its tail.", "The rest of the states lies in shells that aren't named, such as most elements' outer s, or in no orbital, as between the atoms. Most metals' empty p shells aren't projected on, so their neighbours' counts and shares take in part of that weight.", "The d shell of Sc is wide enough to take in part of the neighbours' states, so its weight in the filled states and at the Fermi level can be too high.", "The remaining notes are on the crystal's structure and ground state.", "r²SCAN puts the magnetic metals Cr, Fe and Co too low in energy beside many of their compounds, so one that has been made can seem unstable, most of all where that element is among its competing phases.", "r²SCAN can give a metal moments that are too large, or that the real one lacks, and can choose the wrong order."], "structure": {"cell": {"a": 15.764, "b": 4.738, "c": 6.216, "beta": 108.69}, "sites": [["Sc", "4i", 0.0935, 0, 0.442], ["Sc", "4i", 0.1663, 0, 0.9716], ["Sc", "4i", 0.3041, 0, 0.6929], ["Sc", "4i", 0.47, 0, 0.2084], ["Co", "2a", 0, 0, 0], ["Cu", "4i", 0.3173, 0, 0.2922]], "relaxed_in": "r²SCAN", "starting_structure": "a calculated one from the Alexandria database"}, "values": {"filled_shells": {"Sc 3d": {"electrons_per_atom": 1.9, "centre_eV": -1.28, "lower_mark_eV": -3.3, "upper_mark_eV": -0.3}, "Co 3d": {"electrons_per_atom": 7.9, "centre_eV": -2.01, "lower_mark_eV": -2.8, "upper_mark_eV": -1.2}, "Cu 3d": {"electrons_per_atom": 9.6, "centre_eV": -3.47, "lower_mark_eV": -3.6, "upper_mark_eV": -3.2}}, "states_at_the_fermi_level_per_eV_per_atom": 0.53, "mean_states_per_eV_per_atom_in_ranges_from_the_fermi_level": {"−1.5 to 0 eV": 0.92, "−0.3 to 0 eV": 0.63, "0 to 0.3 eV": 0.62, "0 to 1.5 eV": 1.26}, "shares_at_the_fermi_level_percent": {"Sc 3d": 75, "Co 3d": 5, "Cu 3d": 2, "the rest": 18}, "states_at_the_fermi_level_per_eV_per_atom_of_its_element": {"Sc 3d": 0.54, "Co 3d": 0.29, "Cu 3d": 0.06}}, "ground_state": {"method": "r²SCAN", "program": "our DFT code", "energy_above_hull_meV_per_atom": 2, "magnetic_order": "ferromagnetic"}, "notes_on_the_results": {"notes": ["Within 1.5 eV of the Fermi level the density of states, per eV and atom and averaged over about 0.1 eV, is highest (1.95) at +1.35 eV. Within 1.5 eV of the Fermi level it is lowest (0.51) at −0.05 eV."]}, "run_times": {"this_property": ["Our DFT code, r²SCAN single point with density of states (11 atoms, 384 k-points, 2,475-point k-mesh for the density of states, spin-polarised): 3.4 min on 16 vCPUs (AMD EPYC)."]}}